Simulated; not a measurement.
{"step": "CH3C(CH2)CH3* → CH3C(CH2)CH2* + H*", "face": "TiN(100)", "about": "Part of a network of reactions for the thermal atomic layer deposition of TiN on itself. The slab was cut from the crystal at rev-vdW-DF2's lattice (a = 4.230 Å), and is 6.4 Å thick, with its lowest 50% of atoms held and N and Ti outermost. In rev-vdW-DF2 it had the lowest surface energy of 6 endings with the film's own formula, of 6 low-index faces that aren't polar, each in its smallest cell. In rev-vdW-DF2's tests of this slab with Cl, CO and an adatom, a finer k-mesh than the energies' moved an energy of adsorption by up to 0.03 eV (1.4%), a wider cell (where the site was the same) by 0.010 eV (0.5%), and more held layers by 0.12 eV (6.2%), where the percentages are of those energies' mean size. Its low work function can bring the program's warning of density in the vacuum, but 7.5 Å more vacuum moved the energies of NH₃, NH₂ and Br by under 0.001 eV (0.1% of their binding). Vibrations are taken on a rigid slab, so by the reduced mass the stretch of a bond to one of its N, other than H's, can be a quarter or more too low.", "method": "Plane-wave PAW DFT in our DFT code. rev-vdW-DF2 made the structures and vibrations, from starts that learned potentials proposed, and r²SCAN+rVV10, optB88-vdW and RPBE are single points on those structures. optB88-vdW is close kin to rev-vdW-DF2, so their agreement shows little, and RPBE has no dispersion, so it binds large fragments too weakly. A star marks what is adsorbed. Each fragment is alone in its cell on a clean face, where a film that grows is crowded and rough. Energies are electronic, with no zero-point energy unless they say so. The slab is Ti48N48, with its lowest 48 atoms held, in a cell of 1.07 nm² by 25 Å, with a dipole correction. Its k-mesh is 2×2 shifted for structures and 3×3 for energies, which are extrapolated from a Gaussian smearing of 0.2 eV. Each energy had a search for lower electronic states. rev-vdW-DF2's also tested for a magnet, and the other methods have spin only where it found one. Wavenumbers are with the slab held still, so by the reduced mass the stretch of a bond to one of its atoms is too low, by up to about half where that atom is much the lighter. Reactants and products are each at their lowest found, and apart, from runs that aren't among those timed here. Free molecules and solids were relaxed in rev-vdW-DF2 too, in cells and meshes of their own, and each method has one cutoff for them and the slab. Atoms count as bonded within 1.22 times the sum of their covalent radii plus 0.1 Å, and hollows of different stacking aren't told apart.", "search": "The learned potential PET-MAD began 18 scans and 40 guesses with the bonds half made, and refined the lowest, which it also tried at 24 other places. Another learned potential climbed from 32 copies of the lowest tops. DFT tried 3 of the lowest paths, and a lower one may exist. Moves between sites and conformers are taken to be faster than the step. One calculator jumped between all these structures, which is the likely cause of any warning on its trajectory's energy.", "known_errors": ["Against 15 barriers of small molecules on Ru, Rh, Ir and NiAl, derived from measurements (three are those of functionals that match molecular beams, one of them RPBE), the mean absolute error was 0.41 eV (46% of the mean size) in rev-vdW-DF2, 0.50 (55%) in r²SCAN+rVV10, 0.35 (39%) in optB88-vdW and 0.16 (18%) in RPBE. On average rev-vdW-DF2 put the 7 from the gas 0.56 eV (77%) too low, the 5 splittings on the surface 0.29 eV (31%) too low and the 3 recombinations 0.28 eV (22%) too high. In rev-vdW-DF2, 29 differences between them of over 0.2 eV (0.87 on average) were 58% off, and 86% had the right sign. So rev-vdW-DF2 missed our pass mark (0.2 eV and 25%, with differences under 50% off and 85% right in sign). RPBE met it. Trends between faces are barely tested. No measured case had a halogen, a precursor or a large ligand, or was on Mo or a silicide.", "A random 162 steps were searched again on PET-MAD alone, about three times as hard and from another seed. In rev-vdW-DF2 its top was over 0.1 eV lower (about 14% of a typical barrier) in 24, and that much higher in 11. Only 10 of the lower ones were converged saddles that lead to the products, and those were at most 0.5 eV lower.", "As a test of the program alone, VASP made r²SCAN+rVV10 single points on the same structures for 1099 steps of smaller fragments without spin. Its barriers differed from our DFT code's by a mean 0.004 eV (0.6% of their mean size), and by at most 0.03."], "outcome": "The top is a saddle that was converged on DFT's forces, with a negative curvature along its mode. DFT relaxations from its two sides gave the structures before and after it. Those could stop at 0.05 eV/Å, so either may be a shelf and no true minimum.", "top_above_the_reactants_eV": {"rev-vdW-DF2": 1.15, "r²SCAN+rVV10": 1.14, "optB88-vdW": 1.22, "RPBE": 1.35, "range": "0.21 eV, 17% of their mean size (0.08 eV without RPBE)"}, "top_above_the_free_molecule_eV": {"rev-vdW-DF2": 0.51, "r²SCAN+rVV10": 0.35, "optB88-vdW": 0.46, "RPBE": 1.64, "range": "1.29 eV, 174% of their mean size (0.16 eV without RPBE)", "signs": "agree"}, "reaction_energy_eV": {"rev-vdW-DF2": 0.46, "r²SCAN+rVV10": 0.22, "optB88-vdW": 0.37, "RPBE": 0.58, "range": "0.36 eV, 88% of their mean size (0.24 eV without RPBE)", "signs": "agree"}, "rates": {"about": "By transition-state theory, at kT/h over the highest in free energy of the top and the two sides, with no tunnelling, diffusion or count of equivalent paths. Where two fragments meet, a constant is per site, and is to be multiplied by both coverages. The adsorbate's atoms vibrate harmonically on a rigid slab, with imaginary modes and those under 50 cm⁻¹ raised to that, which understates the entropy of what is loosely bound.", "°C": [200, 300, 400], "forward": {"rev-vdW-DF2_zero_point_change_to_the_top_eV": -0.14, "rev-vdW-DF2_prefactor_over_the_top_at_300_°C_per_s": "5.5e+11", "log10_rate_constant_per_s": {"rev-vdW-DF2": [1.0, 2.9, 4.2], "r²SCAN+rVV10": [1.1, 2.9, 4.3], "optB88-vdW": [0.2, 2.2, 3.7], "RPBE": [-1.2, 1.1, 2.7], "range": [2.3, 1.8, 1.6], "range_without_RPBE": [0.9, 0.7, 0.6]}}, "backward": {"rev-vdW-DF2_zero_point_change_to_the_top_eV": 0.03, "rev-vdW-DF2_prefactor_over_the_top_at_300_°C_per_s": "7.4e+12", "log10_rate_constant_per_s": {"rev-vdW-DF2": [5.2, 6.5, 7.5], "r²SCAN+rVV10": [2.7, 4.5, 5.7], "optB88-vdW": [3.5, 5.1, 6.3], "RPBE": [4.4, 5.9, 6.9], "range": [2.5, 2.0, 1.8], "range_without_RPBE": [2.5, 2.0, 1.8]}}, "from_the_gas": {"about": "Of an ideal gas that is trapped at every collision, and then either leaves or takes this step, on 15 sites a nm².", "collisions_per_site_and_s_at_10_Pa": [11000.0, 9800.0, 9000.0], "log10_chance_per_collision": {"rev-vdW-DF2": [-9.2, -8.3, -7.6], "r²SCAN+rVV10": [-7.5, -6.9, -6.5], "optB88-vdW": [-8.7, -7.9, -7.3], "RPBE": [-21.3, -18.3, -16.1], "range": [13.8, 11.4, 9.6], "range_without_RPBE": [1.7, 1.4, 1.1]}}}, "in_rev-vdW-DF2": {"apart": {"CH3C(CH2)CH3*": "no bond to the slab", "CH3C(CH2)CH2*": "C to 1 Ti (×2)", "H*": "H to 1 Ti"}, "along_the_path": {"before": {"eV_against_the_top_on_the_structures_mesh": -1.15, "parting_C9–H10_Å": 1.1, "bonded": "no bond to the slab"}, "top": {"eV_against_the_top_on_the_structures_mesh": 0.0, "parting_C9–H10_Å": 1.49, "bonded": "C to 1 Ti (×2); H to 1 N and 1 Ti"}, "after": {"eV_against_the_top_on_the_structures_mesh": -0.29, "parting_C9–H10_Å": 2.18, "bonded": "C to 1 Ti (×2); H to 1 N"}}, "at_the_top": {"bonds_to_the_slab_Å": {"C1–Ti(s)": [2.62], "C9–Ti(s)": [2.56], "H10–N(s)": [1.27], "H10–Ti(s)": [1.97]}, "own_bonds_Å": {"C1–C4": 1.37, "C4–C5": 1.5, "C4–C9": 1.46}, "bader_charge_e": -0.17, "bader_charges_e": {"C1": -0.2, "C4": -0.01, "C5": 0.03, "C9": -0.29}, "work_function_eV": {"clean": 3.17, "with_it": 3.16}, "d_band_centre_of_the_bonded_atoms_when_clean_eV": 0.79, "largest_move_of_a_slab_atom_Å": 0.11, "wavenumbers_cm-1": "1214i 66 89 130 156 206 226 313 417 431 532 655 718 770 833 903 951 978 1004 1036 1133 1281 1341 1370 1402 1412 1422 1533 1554 2912 2953 2970 2982 3013 3031 3115", "structure_Å": "C1 0.00 0.00 2.54; H2 0.49 0.98 2.48; H3 -1.06 0.00 2.79; C4 0.74 -1.15 2.64; C5 0.06 -2.44 3.01; H6 0.17 -2.61 4.09; H7 -1.02 -2.42 2.78; H8 0.52 -3.30 2.50; C9 2.17 -1.19 2.37; H10 2.17 -0.36 1.12; H11 2.65 -2.16 2.57; H12 2.76 -0.39 2.84; Ti(s) -0.15 -0.16 -0.07; Ti(s) 2.43 -1.88 -0.09; N(s) 2.00 0.28 0.04"}}, "notes": ["In RPBE the reactant lies above the free molecule at this structure, so that method's rates here mean little.", "No barrier was sought between the gas and its adsorbed state."], "run_times": ["a search for a fragment's poses with the learned potential PET-MAD (108 atoms): 378 s on 16 vCPUs (AMD EPYC).", "a search for a step's saddles with the learned potential PET-MAD (108 atoms): 1,352 s on 16 vCPUs (AMD EPYC).", "rev-vdW-DF2 search for a saddle and its ends in our DFT code, with the learned potential PET-MAD choosing the steps (108 atoms): 3,008 s on 16 vCPUs (Intel Xeon).", "rev-vdW-DF2 relaxation of a slab in our DFT code (96 atoms): 72 s on 16 vCPUs (Intel Xeon).", "rev-vdW-DF2 single point on a slab in our DFT code, with a search for lower electronic states, 3 runs (96 to 108 atoms): 53 to 339 s each on 16 vCPUs (AMD EPYC, Intel Xeon).", "r²SCAN+rVV10 single point on a slab in our DFT code, with a search for lower electronic states, 2 runs (96 to 108 atoms): 141 to 173 s each on 16 vCPUs (AMD EPYC).", "optB88-vdW single point on a slab in our DFT code, with a search for lower electronic states, 2 runs (96 to 108 atoms): 53 to 77 s each on 16 vCPUs (AMD EPYC).", "RPBE single point on a slab in our DFT code, with a search for lower electronic states, 2 runs (96 to 108 atoms): 125 to 164 s each on 16 vCPUs (Intel Xeon).", "searches for saddles and their ends with a learned potential, and not DFT (108 atoms): 35 s on one shared H100.", "rev-vdW-DF2 force constants of an adsorbate by finite differences in our DFT code, 2 runs (108 atoms): 838 to 878 s each on 16 vCPUs (AMD EPYC, Intel Xeon)."]}